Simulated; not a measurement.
{"title": "Next cycle's ligand exchange, on β-Si₃N₄(0001) with 6.0 NH₂ and 6.0 NH per nm²: first SiCl₄ binds at N–H and loses Cl as HCl; then NH₃ replaces the grafted group's Cl with NH₂, releasing HCl (three times); and in this step SiH₂Cl₂ binds at the grafted group's N–H and loses Cl as HCl", "sort": "next cycle's ligand exchange", "process": "Steps of this sort occur in a precursor's half-cycle of atomic layer deposition. These molecules and this surface are one of many combinations that were calculated for comparison, and need not be a working process.", "equation": "Si–N–H* + SiH₂Cl₂ → Si–N–SiH₂Cl* + HCl", "notation": "A star marks what is bound to the surface. The atoms before a grafted atom count the surface's hydrogens that its ligands have taken, and it may be bonded to more.", "surface": "β-Si₃N₄(0001) with 6.0 NH₂ and 6.0 NH per nm², carrying the product of N–H* + SiCl₄ → N–SiCl₃* + HCl, and then of N–SiCl₃* + NH₃ → N–SiCl₂(NH₂)* + HCl, and then of N–SiCl₂(NH₂)* + NH₃ → N–SiCl(NH₂)₂* + HCl, and then of N–SiCl(NH₂)₂* + NH₃ → N–Si(NH₂)₃* + HCl. Its Si atom is bonded to one NH of the face's own", "molecules": ["SiCl₄, silicon tetrachloride", "NH₃, ammonia", "SiH₂Cl₂, dichlorosilane (DCS)", "HCl, hydrogen chloride"], "series": [{"series": "on β-Si₃N₄(0001) with 6.0 NH₂ and 6.0 NH per nm²: first SiCl₄ binds at N–H and loses Cl as HCl; then NH₃ replaces the grafted group's Cl with NH₂, releasing HCl (three times); and in this step SiH₂L₂ binds at the grafted group's N–H and loses L as HL", "what_changes": "the ligand L", "here": "Cl"}, {"series": "on β-Si₃N₄(0001) with 6.0 NH₂ and 6.0 NH per nm²: first SiCl₄ binds at N–H and loses Cl as HCl; then NH₃ replaces the grafted group's Cl with NH₂, releasing HCl (three times); and in this step a precursor of Si binds at the grafted group's N–H and loses Cl as HCl", "what_changes": "the rest of the precursor", "here": "SiH₂Cl₂"}, {"series": "on β-Si₃N₄(0001) with 6.0 NH₂ and 6.0 NH per nm², at a grafted M–NH₂: SiH₂Cl₂ binds at N–H and loses Cl as HCl", "what_changes": "the hydroxide or amide that is grafted beneath", "here": "Si(NH₂)₃"}], "method": {"slab": "The slab was cut from the bulk crystal, with five atomic planes. Its lowest layers are held at the bulk's places, and their cut bonds are capped with H. Its top was annealed with the learned potential PET-MAD-S 1.6, and r²SCAN+rVV10 then chose among several forms. The cell has r²SCAN+rVV10's own lattice constants. The crystal's own narrow channels run straight through the slab, to its held back. For this record DFT relaxed all but the 60 held atoms of the slab's 168 (Si₄₆N₇₂H₅₀), in a periodic cell of 13.16 by 13.16 Å at 120° (1.50 nm²) that is 27.5 Å high. Any DFT that went into making the slab beforehand, as for its lattice constants, was done in our DFT code, another plane-wave PAW code.", "dft": "Plane-wave PAW DFT in VASP 6.6.1, with a cutoff of 500 eV, the Γ point alone, Gaussian smearing of 0.01 eV and a dipole correction. Each gas is one molecule in a box, at the same cutoff. The PAW datasets are VASP's Cl_h, H_GW, N_GW_new and Si, whose projectors are applied in real space on slabs. Structures were converged on r²SCAN+rVV10's own forces, to 0.03 eV/Å unless a doubt says otherwise, by our optimiser, in which a learned potential only chooses the next point. Each energy is then a single point from a fresh start, with its total moment held at a whole number. Where a closed shell on a slab had orbitals that polarise easily, or a narrow gap, a start with opposed moments was tried too, and a triplet if that won, if the gap was narrow or, in r²SCAN+rVV10, if one atom had filled and empty levels close together. A molecule with a small gap was tried at other total moments. Other methods began from r²SCAN+rVV10's moments, and on a slab kept an open shell's total. The lowest state is given, and that search can miss a lower one. The values in HSE06-D3(BJ), rev-vdW-DF2 and RPBE are such single points on r²SCAN+rVV10's structures, and not those methods' own minima or saddles. RPBE has no dispersion term, so can put a state that dispersion binds, as it does a large adsorbed molecule, far too high. Short launches in RPBE start each run, seed its spins, and print the charges of r²SCAN+rVV10's orbitals, which they then hold still. Their energies and forces, of which VASP can warn, aren't used.", "search": "Paths were searched with the potential PET-MAD (PET-MAD-S 1.6, learned from r²SCAN without spin), with D3(BJ) added. From 24 choices of reacting atoms it relaxed 224 poses with the bonds half made, tried to climb from 44 of them to saddles, and drove the bonds from 20 other starts, and found 22 paths, repeats included. The choices were of these sorts: at an NH₂ bonded to one Si, with that group's own hydrogen; at an NH₂ bonded to one Si, with the proton brought to an NH₂ bonded to one Si; at an NH₂ bonded to one Si, with the proton brought to an NH bonded to two Si. A second learned potential made 186 further searches for saddles and relaxed 200 poses of the adsorbed gas. The path that is given began as the second potential's proposal. 10 of the lowest paths were then tried in DFT. The record gives one that runs downhill from the gas if there is one, and otherwise the lowest, preferring those without side reactions. Each saddle has a negative curvature in DFT, and was followed down on both sides. A lower path, or another reaction altogether, may exist. Any barrier between the gas and the path's start wasn't searched for in DFT.", "clusters": "A value “on a cluster” is the slab's in HSE06-D3(BJ), plus the named method's less HSE06-D3(BJ)'s on H8Cl2N2Si2, which is cut from each structure around the reacting atoms, with H on its 2 cut bonds. A gas is its own cluster. Those runs are PySCF's, all-electron and scalar-relativistic (X2C), with density fitting and no counterpoise correction. The functionals are in x2c-TZVPPall with added diffuse functions, and the VV10 and rVV10 terms are evaluated on densities that were converged without them. CCSD(T) is on restricted Hartree–Fock orbitals in x2c-TZVPPall, with a frozen core, and without the empty natural orbitals that MP2 and HSE06 hardly fill. MP2 adds those orbitals and the step to x2c-QZVPPall with diffuse functions, without extrapolating. Whatever the cluster leaves out, such as most of a molecule's binding by dispersion, stays the hybrid's. As a test of the cut, the change from r²SCAN+rVV10 to HSE06-D3(BJ) in the reaction energy differs by 0.06 eV between cluster and slab, or 54% of that value. In six other cases, ωB97M-V's values on a cluster lay a mean 0.07 eV (6%) from its values on the whole slab in our DFT code, mostly binding more, and 0.19 eV (25%) for one adsorption.", "zero_point_terms": "They are harmonic, from the vibrations of 9 atoms at and around the reacting bonds, with all the others held. Each is for r²SCAN+rVV10's own states, and needn't suit a method whose value is between others. DFT's are from central differences of 0.03 Å, which soften the turning of an X–H, so that a free H₂'s or HF's reads up to about 200i cm⁻¹. "}, "known_errors": ["This sort of step missed our check against measurements. Against 4 measured apparent activation energies, of silanes with silica's OH and of water with Al–CH₃, with zero-point terms added, r²SCAN+rVV10 was off by 0.27 eV on average (31% of their mean size), and too low in 2. On the same structures the error was 0.26 eV (30%) in HSE06-D3(BJ), 0.28 eV (33%) in rev-vdW-DF2, 0.48 eV (56%) in RPBE. Of 5 differences over 0.3 eV between those cases, r²SCAN+rVV10 had the right sign in 3, and was off by 0.45 eV (55%) on average. One reference was measured in supercritical CO₂, and one is our slope through two measured rates. No barrier of a metal precursor, or on a nitride, was checked. As a rough test of energies, one molecule's ligand exchanges in r²SCAN+rVV10 released this share of a whole cycle's measured heat, which includes the film's condensation: 72% for Al₂O₃. These checks, and any counts of repeated searches, are from calculations in our DFT code, another code. On our DFT code's structures for 81 cases, VASP's barriers and energies differed from that code's by a mean 0.016 eV in r²SCAN+rVV10 (1.4% of their mean size), by 0.009 eV or less in HSE06-D3(BJ) and RPBE (under 1%), and by 0.031 eV in rev-vdW-DF2 (3%). In the 38 quickest of 64 cases that were repeated whole, r²SCAN+rVV10's values differed by a median 0.013 eV (1%). But three of those searches ended with another path or site, and had values up to fourfold, or 1.5 eV, apart.", "In 97 random steps of this kind, searched with one potential, a second search with twice the tries found a path more than 0.1 eV lower, or one with no barrier, in 16, where barriers averaged 0.9 eV. Three slower ones hadn't ended, and neither search can find a mechanism that wasn't among its routes.", "In our DFT code, a finer k-mesh moved barriers and reaction energies by under 0.01 eV on average (under 1%), and by 0.17 eV at most.", "Energies are electronic ones, extrapolated to no smearing, with no zero-point, thermal or entropy terms and no spin–orbit coupling. They hold for this slab and coverage, and the slab's size wasn't varied for this case."], "doubts": ["Some of these results are doubtful; see the notes after them."], "reacting_bonds": {"site_and_mechanism": "at an NH₂ bonded to one Si, with that group's own hydrogen", "bonds_to_form": ["Si169–N163"], "bonds_to_break": ["N163–H164", "Si169–Cl173"], "pairs_that_the_search_drew_together": ["H164–Cl173"]}, "outcome": "One saddle was found on the path. The path's largest rise is from the path's start to the products apart.", "values": [{"quantity": "barrier", "definition": "The energy of the saddle less that of the path's start.", "eV": null}, {"quantity": "saddle's energy from the gas", "definition": "The energy of the saddle less that of the reactants apart. It's negative where the saddle lies below the gas's level.", "eV": null}, {"quantity": "reverse barrier, with further reactions", "definition": "The energy of the saddle less that of the path's end. It isn't that of the equation as written, since other bonds have changed too (in the path's end, H164–N166 formed).", "eV": null}, {"quantity": "largest rise", "definition": "Each method's own largest rise from one state to a later one, between the reactants and the products, among the states that it calculated. In r²SCAN+rVV10 it's from the path's start to the products apart.", "eV": null}, {"quantity": "adsorption energy", "definition": "The energy of the path's start less that of the reactants apart. It's negative where the gas binds. In that state N163–Si169 formed already, though none of the step's bonds has parted. Only places near the reacting sites were searched.", "eV": {"r²SCAN+rVV10": -0.85, "CCSD(T) on a cluster": -0.81, "HSE06-D3(BJ)": -0.93, "rev-vdW-DF2": -0.82, "RPBE": 0.04, "ωB97M-V on a cluster": -0.89}, "agreement": "The slab's 3 methods with dispersion agree on the sign, and span 0.11 eV, or 13% of r²SCAN+rVV10's value. RPBE, without dispersion, has the opposite sign to r²SCAN+rVV10.", "zero_point_term_to_add_eV": {"r²SCAN+rVV10": 0.08}}, {"quantity": "reaction energy", "definition": "The energy of the products apart less that of the reactants apart. It's negative where the step releases energy. The surface after was relaxed from this path's end, and may not be in its lowest form.", "eV": {"r²SCAN+rVV10": 0.12, "CCSD(T) on a cluster": -0.01, "HSE06-D3(BJ)": 0.04, "rev-vdW-DF2": 0.09, "RPBE": 0.27, "ωB97M-V on a cluster": 0.02}, "agreement": "The slab's 3 methods with dispersion agree on the sign, and span 0.08 eV, or 67% of r²SCAN+rVV10's value. RPBE, without dispersion, has the same sign as r²SCAN+rVV10.", "zero_point_term_to_add_eV": {"r²SCAN+rVV10": -0.13}}, {"quantity": "reaction energy to the lowest product found", "definition": "The same equation's energy, to the lowest product of a separate search over sites and conformers, which a learned potential proposed and DFT relaxed. No path to that product was calculated. This case's series take this value. Its route or site, before it relaxed: at an NH₂ bonded to one Si, with the proton brought to an NH bonded to two Si. In it N134 is bonded to H139, Si159 and Si86; N163 is bonded to H165, Si169 and Si159; Si169 is bonded to H171, H170, N163 and Cl172.", "eV": {"r²SCAN+rVV10": 0.0, "HSE06-D3(BJ)": -0.08, "rev-vdW-DF2": -0.02, "RPBE": 0.29}, "agreement": "The slab's 3 methods with dispersion span 0.08 eV."}, {"quantity": "reaction energy before anything leaves, with further reactions", "definition": "The energy of the path's end less that of the reactants apart. At the path's end the acid is a salt, with its proton on N166, 1.9 Å from the halide. It isn't that of the equation as written, since other bonds have changed too (in the path's end, H164–N166 formed).", "eV": {"r²SCAN+rVV10": -0.78, "CCSD(T) on a cluster": -0.72, "HSE06-D3(BJ)": -0.85, "rev-vdW-DF2": -0.74, "RPBE": 0.07, "ωB97M-V on a cluster": -0.78}, "agreement": "The slab's 3 methods with dispersion agree on the sign, and span 0.11 eV, or 14% of r²SCAN+rVV10's value. RPBE, without dispersion, has the opposite sign to r²SCAN+rVV10.", "zero_point_term_to_add_eV": {"r²SCAN+rVV10": 0.01}}, {"quantity": "desorption energy of what leaves, with further reactions", "definition": "The energy of the products apart less that of the path's end. It includes the surface's relaxation afterwards, and no barrier to it was searched for. At the path's end the acid is a salt, with its proton on N166, 1.9 Å from the halide. It isn't that of the equation as written, since other bonds have changed too (in the path's end, H164–N166 formed).", "eV": {"r²SCAN+rVV10": 0.9, "CCSD(T) on a cluster": 0.71, "HSE06-D3(BJ)": 0.89, "rev-vdW-DF2": 0.83, "RPBE": 0.19, "ωB97M-V on a cluster": 0.8}, "agreement": "The slab's 3 methods with dispersion agree on the sign, and span 0.07 eV, or 8% of r²SCAN+rVV10's value. RPBE, without dispersion, has the same sign as r²SCAN+rVV10.", "zero_point_term_to_add_eV": {"r²SCAN+rVV10": -0.13}}], "notes": ["The first search's path had its top at -0.20 eV from the reactants apart in r²SCAN+rVV10, and a saddle at which none of the step's bonds was clearly changing. So the search was repeated from another seed. That gave a path whose saddles and end reach -0.28 eV, and whose last energy, with any further reactions, is +0.04 eV. It was less sound or not clearly better, so this record gives the first. The first's last energy is +0.12 eV.", "No rate is given, since the barrier or the vibrations that were calculated don't support one.", "HSE06-D3(BJ)'s exact exchange is on VASP's coarser grid (PRECFOCK = Fast). "], "states": {"about": "All of these are r²SCAN+rVV10's, unless a key names another method. An atom's number is its place in the cell, and a bonded neighbour is any atom within about 1.3 times the sum of the covalent radii, which at a saddle can be a mere contact. Energies count from the surface before the step, with any arriving gas far away. An imaginary wavenumber is from DFT's curvature along a direction that the optimiser's model gave, so its size is roughly a lower limit. Stiff vibrations are the harmonic ones above 1300 cm⁻¹, of the atoms around the reacting bonds alone. A slab's gap and edges are those of the whole thin slab at its k-points, surface states and underside included, so they aren't the material's own. Where a molecule has no bound empty level, its LUMO is a state of its box. The dipole is the whole cell's, and is positive where its positive end is on top. Bader's charges are from VASP's smooth valence density, in basins that critic2 found, and in tests lay up to 0.23 e from those of our DFT code (about 6% of Si's, and 10% of H's). ", "in_order": [{"state": "the surface before the step", "is": "a minimum", "lengths_Å": {"N163–H164": 1.01}, "stiff_vibrations_per_cm": [1576, 3513, 3599], "bonded_neighbours_Å": {"N163": "H165 1.01, H164 1.01, Si159 1.72", "H164": "N163 1.01"}, "bader_charges_e": {"N163": -1.67, "H164": 0.45}, "gap_eV": {"r²SCAN+rVV10": 3.65, "HSE06-D3(BJ)": 4.11}, "band_edges_from_the_vacuum_eV": {"r²SCAN+rVV10": {"highest_filled": -4.33, "lowest_empty": -0.68}, "HSE06-D3(BJ)": {"highest_filled": -4.95, "lowest_empty": -0.84}}, "dipole_e_Å": 0.68}, {"state": "the arriving gas", "is": "a molecule of SiH₂Cl₂", "lengths_Å": {"Si169–Cl173": 2.04}, "stiff_vibrations_per_cm": [2263, 2276], "bonded_neighbours_Å": {"Si169": "H170 1.47, H171 1.47, Cl172 2.04, Cl173 2.04", "Cl173": "Si169 2.04"}, "bader_charges_e": {"Si169": 2.75, "Cl173": -0.75}, "homo_lumo_gap_eV": {"r²SCAN+rVV10": 7.39, "HSE06-D3(BJ)": 8.03}}, {"state": "the path's start", "is": "a minimum", "energy_eV": -0.85, "lengths_Å": {"Si169–N163": 1.84, "N163–H164": 1.03, "Si169–Cl173": 2.39, "H164–Cl173": 2.63}, "stiff_vibrations_per_cm": [1544, 2251, 2319, 3253, 3305], "bonded_neighbours_Å": {"N163": "H165 1.03, H164 1.03, Si169 1.84, Si159 1.88", "H164": "N163 1.03", "Si169": "H170 1.46, H171 1.47, N163 1.84, Cl172 2.21, Cl173 2.39", "Cl173": "Si169 2.39"}, "bader_charges_e": {"N163": -1.78, "H164": 0.49, "Si169": 2.73, "Cl173": -0.78, "sum over the atoms from the gas": -0.07}, "gap_eV": {"r²SCAN+rVV10": 4.17, "HSE06-D3(BJ)": 4.79}, "dipole_e_Å": -0.27}, {"state": "the saddle", "is": "a saddle", "energy_eV": -0.2, "lengths_Å": {"Si169–N163": 1.7, "N163–H164": 2.42, "Si169–Cl173": 3.81, "H164–Cl173": 1.3}, "angles_deg": {"H164–N163–Si169": 89, "Cl173–Si169–N163": 67}, "imaginary_wavenumber_per_cm": 349, "stiff_vibrations_per_cm": [2229, 2251, 2694, 3484], "bonded_neighbours_Å": {"N163": "H165 1.02, Si169 1.70, Si159 1.76", "H164": "Cl173 1.30", "Si169": "H170 1.48, H171 1.48, N163 1.70, Cl172 2.08", "Cl173": "H164 1.30"}, "bader_charges_e": {"N163": -1.98, "H164": 0.37, "Si169": 2.8, "Cl173": -0.4}, "gap_eV": {"r²SCAN+rVV10": 3.85, "HSE06-D3(BJ)": 4.42}, "dipole_e_Å": 0.19}, {"state": "the path's end", "is": "a minimum", "energy_eV": -0.78, "lengths_Å": {"Si169–N163": 1.71, "N163–H164": 2.74, "Si169–Cl173": 3.42, "H164–Cl173": 1.88}, "stiff_vibrations_per_cm": [1319, 2176, 2229, 2280, 3389], "bonded_neighbours_Å": {"N163": "H165 1.02, Si169 1.71, Si159 1.71", "H164": "N166 1.10", "Si169": "H171 1.47, H170 1.48, N163 1.71, Cl172 2.09", "Cl173": "none"}, "bader_charges_e": {"N163": -2.02, "H164": 0.54, "Si169": 2.8, "Cl173": -0.78}, "gap_eV": {"r²SCAN+rVV10": 3.74, "HSE06-D3(BJ)": 4.28}, "dipole_e_Å": 0.17, "other_bonds_since_the_reactants": "H164–N166 formed"}, {"state": "the surface after the step", "is": "a minimum", "lengths_Å": {"Si169–N163": 1.69}, "stiff_vibrations_per_cm": [2222, 2260, 3481], "bonded_neighbours_Å": {"N163": "H165 1.02, Si169 1.69, Si159 1.75", "Si169": "H170 1.47, H171 1.48, N163 1.69, Cl172 2.08"}, "bader_charges_e": {"N163": -1.99, "Si169": 2.8}, "gap_eV": {"r²SCAN+rVV10": 3.82, "HSE06-D3(BJ)": 4.36}, "band_edges_from_the_vacuum_eV": {"r²SCAN+rVV10": {"highest_filled": -4.85, "lowest_empty": -1.03}, "HSE06-D3(BJ)": {"highest_filled": -5.47, "lowest_empty": -1.11}}, "dipole_e_Å": 0.25}, {"state": "the leaving gas", "is": "a molecule of HCl", "lengths_Å": {"H164–Cl173": 1.28}, "stiff_vibrations_per_cm": [2975], "bonded_neighbours_Å": {"H164": "Cl173 1.28", "Cl173": "H164 1.28"}, "bader_charges_e": {"H164": 0.29, "Cl173": -0.29}, "homo_lumo_gap_eV": {"r²SCAN+rVV10": 7.8, "HSE06-D3(BJ)": 8.31}}]}, "structures": {"about": "Positions in Å of the reacting groups and the atoms that hold them, with the vacuum along +z. The slab is periodic in its plane, so two bonded atoms may be printed a cell apart. The minima and saddles are r²SCAN+rVV10's.", "the path's start": "Si159 2.49 8.91 16.00; N163 3.86 7.62 16.01; H164 3.64 6.84 15.38; H165 4.69 8.07 15.60; N166 1.49 8.32 17.22; Si169 4.41 6.83 17.59; H170 3.75 7.16 18.84; H171 5.34 5.72 17.36; Cl172 6.00 8.34 17.84; Cl173 2.64 5.26 17.23", "the saddle": "Si159 2.33 9.04 16.03; N163 3.73 7.99 16.24; H164 2.29 6.41 17.37; H165 4.12 7.64 15.38; N166 1.15 8.40 17.13; Si169 4.80 7.89 17.56; H170 4.05 7.85 18.83; H171 5.70 6.73 17.39; Cl172 6.07 9.53 17.75; Cl173 2.18 5.12 17.54", "the path's end": "Si159 2.62 8.93 15.90; N163 3.98 7.90 16.01; H164 1.60 7.03 17.06; H165 4.06 7.19 15.29; N166 1.41 8.11 17.05; Si169 4.80 7.43 17.44; H170 3.94 7.61 18.63; H171 5.38 6.09 17.31; Cl172 6.40 8.71 17.84; Cl173 2.19 5.24 17.11"}, "notes_on_the_results": {"doubts": ["By the path's end, H164–N166 formed too. The equation doesn't show that, and the energies include it.", "At the saddle none of the step's own bonds is clearly forming or breaking: each is either well beyond a bond's length or little changed by the unstable mode, in which H164 moves most. So it's either a very loose saddle or that of another motion on the way, such as a group's turning. Values that rest on it are this path's, and a better path may lie lower."]}, "run_times": ["search for the lowest product with the learned potential PET-MAD and D3(BJ), 5 runs (164 to 173 atoms): 487 to 1,215 s each on 16 vCPUs (AMD EPYC, Intel Xeon).", "first guesses at the step's saddles with the learned potential PET-MAD and D3(BJ), 6 runs (164 to 173 atoms): 473 to 1,138 s each on 16 vCPUs (AMD EPYC, Intel Xeon).", "relaxations with a learned potential, and not DFT, 7 runs (162 to 173 atoms): 15 to 31 s each on one shared H100.", "checks of the proposed structures with the learned potential PET-MAD and D3(BJ), 7 runs (164 to 173 atoms): 46 to 1,349 s each on 8 vCPUs (AMD EPYC, Intel Xeon).", "search for the step's paths with the learned potential PET-MAD and D3(BJ), 2 runs (173 atoms): 10,981 to 18,306 s each on 16 vCPUs (AMD EPYC).", "searches for saddles and their ends with a learned potential, and not DFT, 6 runs (173 atoms): 24 to 465 s each on one shared H100.", "single points of a molecule or a capped cluster in HSE06-D3(BJ), ωB97M-V, r²SCAN+rVV10, in a triple-zeta basis, in PySCF, 7 runs (2 to 14 atoms): 9 to 116 s each on 8 vCPUs (AMD EPYC).", "CCSD(T) of a molecule or a capped cluster in a triple-zeta basis, with MP2 in a quadruple-zeta one, in PySCF, 7 runs (2 to 14 atoms): 8 to 250 s each on 8 vCPUs (AMD EPYC)."]}